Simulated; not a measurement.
{"formula": "MgN2Cl2", "space_group": "C2/m", "property": "electric field gradients and quadrupole couplings", "method": {"name": "r²SCAN+rVV10", "program": "dft", "known_error": "In our tests on 74 crystals, 83 quadrupole couplings of various elements lay typically 10% from the measured ones, and within 25% four times in five, though small ones can be far off."}, "notes": ["The gradients are for atoms at rest. Vzz is the tensor's principal value of largest size. A coupling is the size of eQVzz/h, for the isotope's tabulated quadrupole moment Q (Stone, IAEA, INDC(NDS)-0833, 2021).", "The remaining notes are on the crystal's structure and ground state.", "The gap in r²SCAN+rVV10 is typically 20 to 30% too narrow, by our tests."], "values": {"sites": {"Mg": {"Vzz_1e21_V_per_m2": 0.26, "asymmetry": 0.07, "isotope": "25Mg", "quadrupole_coupling_size_MHz": 1.26, "highest_NQR_line_MHz": 0.377}, "N": {"Vzz_1e21_V_per_m2": -11.5, "asymmetry": 0.01, "isotope": "14N", "quadrupole_coupling_size_MHz": 5.68, "highest_NQR_line_MHz": 4.27}, "Cl": {"Vzz_1e21_V_per_m2": -2.28, "asymmetry": 0.03, "Vzz_axis": "at 57° to its shortest bond (to Mg)", "isotope": "35Cl", "quadrupole_coupling_size_MHz": 4.5, "highest_NQR_line_MHz": 2.25}}}, "structure": {"cell": {"a": 6.3, "b": 3.621, "c": 9.32, "beta": 96.66}, "sites": [["Mg", "2a", 0, 0, 0], ["N", "4i", 0.0486, 0, 0.4551], ["Cl", "4i", 0.3584, 0, 0.1475]], "relaxed_in": "r²SCAN+rVV10", "starting_structure": "a calculated one from the Alexandria database"}, "ground_state": {"method": "r²SCAN+rVV10", "program": "dft", "energy_above_hull_meV_per_atom": 4, "magnetic_order": "none"}, "notes_on_the_results": {"notes": ["By Löwdin's projections, Cl's p orbital along the axis of Vzz holds 1.93 electrons, and the two across it 1.90 each on average. These counts move charge from anions to cations, so they compare only between sites with like neighbours, and to about 0.03 electron. In our tests an imbalance of under 0.2 electron followed the gradient poorly."]}, "run_times": {"this_property": ["r²SCAN+rVV10 single point with electric field gradients (5 atoms, 360 k-points): 10 s on 4 vCPUs (Intel Xeon).", "r²SCAN+rVV10 single point (5 atoms, 360 k-points): 11 s on 4 vCPUs (Intel Xeon).", "Together these used 84 vCPU-seconds."]}}